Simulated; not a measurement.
{"formula": "Ce5N4F", "space_group": "C2/m", "property": "relaxed structure and formation energy", "method": {"name": "r²SCAN", "program": "dft", "known_error": "On compounds other than oxides and halides in our tests, it missed measured formation enthalpies by 0.06 eV per atom and volumes by 1.6% on average. Its competing phases and elements may have used any of our builds. Put on one zero, their energies agreed within 0.13 meV per atom in nine of ten, but about one magnetic run in fifty ended in another state."}, "notes": ["A learned potential took the relaxation's first steps, and DFT finished it. No distortion of lower symmetry was looked for, except any that an order of spins or orbitals brings, so the crystal may be unstable against one.", "The hull is built from a list of measured and predicted phases of these elements, in the same method. Most of those were relaxed by a learned potential and then loosely by DFT, which in a few left the potential's cell as it was.", "The states at the Fermi level are averaged over about 0.1 eV.", "A label such as Ce1 counts that element's sites, in the structure's order.", "The formation energy is relative to fcc Ce, N₂ molecules and F₂ molecules.", "Our list of phases has no other structure of this formula, so none was compared.", "r²SCAN leaves the 4f electron of trivalent Ce at the Fermi level, which can make an insulator a metal. A partly filled 4f shell has several states in r²SCAN, and a calculation can end in one that is up to 0.1 eV per atom above the lowest.", "r²SCAN can give a metal moments that are too large, or that the real one lacks, and can choose the wrong order.", "The moment on Ce is the spin alone, without the orbital moment, which opposes the spin and is usually larger."], "values": {"formation_energy_eV_per_atom": -1.953, "energy_above_hull_meV_per_atom": 8, "cohesive_energy_eV_per_atom": 5.94, "band_gap_eV": 0.0, "states_at_fermi_level_per_eV_per_atom": 0.54, "unenhanced_sommerfeld_coefficient_mJ_per_K2_per_mol_of_atoms": 1.27, "density_g_per_cm3": 7.77, "volume_Å3_per_atom": 16.58, "magnetic_order": "antiferromagnetic", "kind_of_order_is_decided_in_this_method": true, "net_moment_μB_per_formula_unit": 0.0, "dimensions_of_bonding": 3, "is_polar": false, "nearest_neighbours_Å": {"Ce–N": 2.43, "Ce–F": 2.63}, "neighbours": {"Ce1": "6 N (4 at 2.56 and 2 at 2.57 Å) [CeN₆ octahedron]", "Ce2": "5 N (1 at 2.44, 2 at 2.54 and 2 at 2.59 Å) and 1 F at 2.63 Å [CeN₅F octahedron]", "Ce3": "4 N (2 at 2.43, 1 at 2.56 and 1 at 2.57 Å) and 2 F at 2.64 Å [CeN₄F₂ octahedron, angles 86 to 95°]", "N1": "6 Ce (2 at 2.43, 2 at 2.57 and 2 at 2.59 Å)", "N2": "6 Ce (1 at 2.44, 2 at 2.54 and 3 at 2.56 Å)", "F": "6 Ce (2 at 2.63 and 4 at 2.64 Å)"}, "shortest_distances_of_other_pairs_Å": {"Ce–Ce": 3.5}, "lowest_mixture_of_other_formulas": [{"formula": "Ce6N5F", "space_group": "C2/m", "share_of_atoms": 0.943, "formation_energy_eV_per_atom": -1.919, "structure_is_from": "Alexandria"}, {"formula": "Ce2NF3", "space_group": "C2/m", "share_of_atoms": 0.043, "formation_energy_eV_per_atom": -3.537, "structure_is_from": "Alexandria"}, {"formula": "Ce", "share_of_atoms": 0.014}], "energy_above_that_mixture_meV_per_atom": 8}, "structure": {"cell": {"a": 11.973, "b": 3.591, "c": 8.873, "beta": 119.66}, "sites": [["Ce", "2a", 0, 0, 0], ["Ce", "4i", 0.2059, 0, 0.8094], ["Ce", "4i", 0.3954, 0, 0.6098], ["N", "4i", 0.1987, 0, 0.3042], ["N", "4i", 0.3967, 0, 0.0971], ["F", "2c", 0, 0, 0.5]], "relaxed_in": "r²SCAN", "before_relaxation": {"source": "a calculated one from the Alexandria database", "space_group": "C2/m", "cell": {"a": 11.861, "b": 3.565, "c": 8.781, "beta": 119.72}, "sites": [["Ce", "2a", 0, 0, 0], ["Ce", "4i", 0.2048, 0, 0.8073], ["Ce", "4i", 0.396, 0, 0.6081], ["N", "4i", 0.1985, 0, 0.3044], ["N", "4i", 0.3965, 0, 0.0974], ["F", "2c", 0, 0, 0.5]]}}, "notes_on_the_results": {"notes": ["Through its 6 N, Ce1 shares edges with 12 Ce, and corners with 6 Ce (Ce–N–Ce 179°). Through its 5 N and 1 F, Ce2 shares edges with 12 Ce, and corners with 6 Ce (Ce–N/F–Ce 175 to 180°). Through its 4 N and 2 F, Ce3 shares edges with 12 Ce, and corners with 6 Ce (Ce–N/F–Ce 175 to 180°).", "The relaxed crystal is itself among the listed phases, one from Alexandria."]}, "run_times": {"relaxation_and_ground_state": ["The learned potential PET-MAD, first guess at the structure, which DFT may not use (10 atoms): 12 s on 4 vCPUs (Intel Xeon).", "r²SCAN single point (10 atoms, 81 k-points, spin-polarised): 2.0 min on 4 vCPUs (Intel Xeon 6975P-C).", "r²SCAN relaxation (10 atoms, 288 k-points, spin-polarised, 6 steps): 54 s on 4 vCPUs (AMD EPYC).", "r²SCAN relaxation (20 atoms, 120 k-points, spin-polarised, 4 steps): 19 s on 16 vCPUs (AMD EPYC).", "r²SCAN single point, 27 runs: from 7 s (10 atoms, 200 k-points, light settings) to 2.0 min (10 atoms, 200 k-points, spin-polarised, light settings) on 4 vCPUs, summing to 22 min.", "r²SCAN single point, 6 runs (spin-polarised, light settings): from 9 s (10 atoms, 200 k-points) to 27 s (20 atoms, 120 k-points) on 16 vCPUs, summing to 1.8 min.", "r²SCAN single point (20 atoms, 270 k-points, spin-polarised): 4 s on one H100 GPU.", "r²SCAN single point with band energies (20 atoms, 270 k-points, bands at 195 k-points, spin-polarised): 5 s on one H100 GPU.", "Together these used 2.2 vCPU-hours and 9 s of an H100."]}}